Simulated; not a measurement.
{"formula": "SrScPd2Al", "space_group": "I-4m2", "property": "optical response and colour of a metal", "method": {"name": "r²SCAN", "program": "dft", "known_error": "In our tests on 21 metals, its reflectance near 633 nm missed the measured one by 4 percentage points in the median, but by 19 to 28 in copper, TiN and AuAl₂, and in an earlier test by 38 in VN."}, "notes": ["The spectrum is that of independent particles, without local fields or spin–orbit coupling. The free electrons' damping isn't calculated, but taken as 0.1 eV. The transitions between bands are smeared by 0.1 eV, and their lifetimes, which would smooth peaks and dips, are left out.", "A reflectance is a flat surface's at normal incidence, and the colour is that of its mirror reflection in daylight. They and ε are means over polarisations. The film is free-standing and has that mean ε, and the sunlight is AM1.5G. The sphere is far smaller than the wavelength, and a value for a range is a mean over photon energy. The dip is the lowest clear local minimum from 390 to 750 nm, and its place is only rough.", "The lowest plasmon is taken as the first energy at which ε₁ rises through zero with an ε₂ under 2, or under 5 if that zero is sharp. The strongest peak of energy loss can lie far higher. Over 8 eV ε₁ often grazes zero, so the plasmon can be many eV wide, and another zero could have counted. Its energy hasn't been tested against measurement."], "structure": {"cell": {"a": 4.293, "c": 11.804}, "sites": [["Sr", "2a", 0, 0, 0], ["Sc", "2c", 0, 0.5, 0.25], ["Pd", "4e", 0, 0, 0.3822], ["Al", "2d", 0, 0.5, 0.75]], "relaxed_in": "r²SCAN", "starting_structure": "a calculated one from the Alexandria database"}, "values": {"unscreened_plasma_energy_of_free_electrons_eV": 3.85, "least_unscreened_plasma_energy_over_polarisations_eV": 3.57, "polarisation_of_plasmon_and_onset": "across c", "lowest_plasmon_eV": 11.82, "interband_onset_eV": null, "reflectance_percent": {"450 nm": 43, "550 nm": 50, "633 nm": 55, "650 nm": 55}, "permittivity_at_633_nm": {"ε1": -4.9, "ε2": 15}, "dip_in_reflectance": {"wavelength_nm": 410, "reflectance_percent": 41}, "interband_ε2": {"0.5 eV": 68, "0.75 eV": 24, "1 eV": 23, "1.25 eV": 23, "1.5 eV": 16, "2 eV": 14, "3 eV": 9.5, "5 eV": 6.1}, "plasmonic_quality_−ε1/ε2_at_633_nm": 0.34, "colour_CIELAB": {"L*": 76, "a*": 1, "b*": 8, "C*": 9}, "sunlight_absorbed_by_an_opaque_piece_percent": 44, "daylight_through_a_10_nm_film_percent": 36, "width_of_hyperbolic_range_eV": 0.0, "absorption_of_a_small_sphere_in_water_um2_per_um3": {"400 to 700 nm": 23, "700 to 1350 nm": 7.1}, "mean_interband_ε2_from_800_to_2500_nm": 26}, "ground_state": {"method": "r²SCAN", "program": "dft", "energy_above_hull_meV_per_atom": 67, "magnetic_order": "none"}, "notes_on_the_results": {"notes": ["The free electrons' plasma energy is 3.85 eV (4.0 across c and 3.6 along c). The plasmon is given for light polarised across c, where the crystal conducts best. That polarisation's ε₁ first rises through zero at 2.53 eV, but with an ε₂ of 8.2 that is too damped to count as a plasmon. The lowest zero that is sharp, or has little loss, is the plasmon at 11.82 eV. By axis, the lowest plasmons are: none under 8 eV (a zero at 2.53 eV is too damped) across c and 7.94 eV (a zero at 0.93 eV is too damped) along c.", "For light polarised across c, the ε₂ of the transitions between bands is already over 1 at 0.3 eV, the lowest energy that is looked at, so no onset is given. A clear window, in which it stays under 1 just above the plasmon, is looked for only where the plasmon lies under 5 eV.", "At 633 nm, by axis, ε is −2.3 + 12i across c and −10 + 19i along c. Depending on the polarisation, it reflects 50% across c and 65% along c, a contrast of 15 points.", "The absorption of a small sphere of it in water has no strong, clear peak between 0.5 and 5 eV, but rises to 78 μm² per μm³ by 5 eV. The sphere's plasmon needs ε₁ near −3.5 and a small ε₂.", "From 2.54 eV to 3.16 eV, ε₁ is negative for one polarisation and positive for another, and that is the widest of several such stretches. But to count as hyperbolic it has to be larger in size than ε₂ in both, and no such range is 0.05 eV wide. Within that stretch it comes nearest at 2.68 eV, where ε is 1.5 + 9.3i across c and −3.5 + 11i along c."]}, "run_times": {"this_property": ["r²SCAN single point with independent-particle optics (5 atoms, 576 k-points, 84 bands, k·p interpolation between the k-points): 50 s on 4 vCPUs (AMD EPYC)."]}}